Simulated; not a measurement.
{"formula": "YMgInSn", "space_group": "Pmmm", "property": "Bader charges", "method": {"name": "r²SCAN, with Bader's analysis of the density", "program": "our DFT code", "known_error": "In our tests on over 100 crystals, our DFT code's and VASP's mean charges of an element differed by 0.01 e in the median, and by about 0.3 e at most, in perchlorates, where our DFT code's match a calculation with all the electrons."}, "notes": ["A Bader charge is not an oxidation state: in a salt it's usually smaller, and in an alloy it also counts how the atoms share the space.", "Our own script averages the atoms' charges, and gives any maximum of the density on a bond between two like atoms of a non-metal or metalloid to those atoms.", "Electrons between the atoms, as in an electride, count as an atom's unless the density has a maximum there.", "The values leave out spin–orbit coupling."], "values": {"mean_charges_e": {"Y": 1.41, "Mg": 1.34, "In": -1.2, "Sn": -1.56}, "mean_basin_volumes_Å3": {"Y": 17.7, "Mg": 8.8, "In": 33.5, "Sn": 37.0}}, "structure": {"cell": {"a": 4.426, "b": 4.625, "c": 4.738}, "sites": [["Y", "1a", 0, 0, 0], ["Mg", "1g", 0, 0.5, 0.5], ["In", "1d", 0.5, 0, 0.5], ["Sn", "1f", 0.5, 0.5, 0]], "relaxed_in": "r²SCAN", "starting_structure": "a calculated one from the Alexandria database"}, "ground_state": {"method": "r²SCAN", "program": "our DFT code", "energy_above_hull_meV_per_atom": 35, "magnetic_order": "none"}, "run_times": {"this_property": ["Our DFT code, r²SCAN single point with Bader charges (4 atoms, 2,200 k-points): 19 s on 4 vCPUs (AMD EPYC)."]}}